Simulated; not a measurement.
{"formula": "ZrCoZn3", "space_group": "P2_1/m", "property": "Bader charges", "method": {"name": "r²SCAN, with Bader's analysis of the density", "program": "our DFT code", "known_error": "In our tests on over 100 crystals, our DFT code's and VASP's mean charges of an element differed by 0.01 e in the median, and by about 0.3 e at most, in perchlorates, where our DFT code's match a calculation with all the electrons."}, "notes": ["Sites are numbered by element in the order of the structure's list, and are given only where an element's atoms differ by 0.05 e or more.", "A Bader charge is not an oxidation state: in a salt it's usually smaller, and in an alloy it also counts how the atoms share the space.", "Our own script averages the atoms' charges, and gives any maximum of the density on a bond between two like atoms of a non-metal or metalloid to those atoms.", "Electrons between the atoms, as in an electride, count as an atom's unless the density has a maximum there.", "The remaining notes are on the crystal's structure and ground state.", "r²SCAN puts the magnetic metals Cr, Fe and Co too low in energy beside many of their compounds, so one that has been made can seem unstable, most of all where that element is among its competing phases.", "r²SCAN can give a metal moments that are too large, or that the real one lacks, and can choose the wrong order."], "caution": "The crystal's structure or ground state is in some doubt; see the notes after the results.", "structure": {"cell": {"a": 6.182, "b": 4.032, "c": 6.215, "beta": 101.81}, "sites": [["Zr", "2e", 0.1628, 0.25, 0.2366], ["Co", "2e", 0.8182, 0.25, 0.4632], ["Zn", "2e", 0.1452, 0.25, 0.7644], ["Zn", "2e", 0.4957, 0.25, 0.6382], ["Zn", "2e", 0.6396, 0.25, 0.0579]], "relaxed_in": "r²SCAN", "starting_structure": "a calculated one from the Alexandria database"}, "values": {"mean_charges_e": {"Zr": 1.48, "Co": -0.49, "Zn": -0.33}, "charges_of_unlike_sites_e": {"Zn1": -0.5, "Zn2": -0.3, "Zn3": -0.19}, "mean_basin_volumes_Å3": {"Zr": 15.2, "Co": 14.2, "Zn": 15.5}}, "ground_state": {"method": "r²SCAN", "program": "our DFT code", "energy_above_hull_meV_per_atom": 88, "magnetic_order": "antiferromagnetic"}, "notes_on_the_results": {"notes": ["The remaining notes are on the crystal's structure and ground state.", "In its magnetic order, a distortion strains the crystal by up to 0.4% and shifts atoms by up to 0.02 Å, which is averaged out in the structure that is given."]}, "run_times": {"this_property": ["Our DFT code, r²SCAN single point with Bader charges (20 atoms, 288 k-points, spin-polarised): 2.6 min on 16 vCPUs (Intel Xeon)."]}}